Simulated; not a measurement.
{"formula": "RbMnP3O9", "space_group": "R3", "property": "magnetic ground state among collinear orders", "method": {"name": "r²SCAN+U (U = 1.7 eV on Mn)", "program": "dft", "known_error": "On oxides and halides with a U in our tests, it told rightly whether a magnet has a net moment or is an antiferromagnet in 158 of 184, missed measured ordered moments by 0.3 μB on average, and gave an order to 10 of 11 that really have none. Its competing phases and elements may have used any of our builds. Put on one zero, their energies agreed within 0.13 meV per atom in nine of ten, but about one magnetic run in fifty ended in another state."}, "notes": ["The moments are spins alone, and a site's is that within a sphere whose radius is about 0.4 of its atom's shortest bond.", "In our tests on oxides of divalent Mn or Ni, the gap in r²SCAN with a U was mostly too narrow, by up to 1.8 eV."], "caution": "Some of these results are doubtful; see the notes after them.", "values": {"magnetic_order": "antiferromagnetic", "kind_of_order_is_decided_in_this_method": true, "net_moment_μB_per_formula_unit": 0.0, "site_moments_μB": {"Mn": [4.29, -4.29]}, "list_of_orders": [{"order": "the ground state's order (spins opposed in all of the Mn–Mn pairs at 6.53 Å)", "energy_meV_per_magnetic_atom": -1.2}, {"order": "spins opposed in 2/3 of the Mn–Mn pairs at 6.53 Å", "energy_meV_per_magnetic_atom": -0.9}, {"order": "spins opposed in 1/3 of the Mn–Mn pairs at 6.53 Å", "energy_meV_per_magnetic_atom": -0.5}, {"order": "parallel spins", "energy_meV_per_magnetic_atom": 0}]}, "structure": {"cell": {"a": 10.541, "c": 7.136}, "sites": [["Rb", "3a", 0, 0, 0], ["Mn", "3a", 0, 0, 0.4943], ["P", "9b", 0.0993, 0.7573, 0.3574], ["O", "9b", 0.0454, 0.6935, 0.5648], ["O", "9b", 0.0773, 0.8839, 0.3213], ["O", "9b", 0.1932, 0.0865, 0.6697]], "relaxed_in": "r²SCAN+U (U = 1.7 eV on Mn)", "starting_structure": "a calculated one from the Open Quantum Materials Database"}, "ground_state": {"method": "r²SCAN+U", "program": "dft", "energy_above_hull_meV_per_atom": 0}, "notes_on_the_results": {"notes": ["By their coarse meshes of k-points, the list's energies can be several meV off.", "Spins are opposed in all of the Mn–Mn pairs at 6.53 Å and in all at 7.14 Å. The spins form alternating (001) layers, 2.4 Å apart. With its spins parallel, the net moment is 5.00 μB per formula unit, which counts the spin outside the spheres too.", "This is the lowest state found from four collinear starts. The list's distances and energies, per Mn, are from rougher runs with fewer k-points, on the structure relaxed from parallel spins. With the full k-points, and relaxed only where that promised a gain, this state lies 1.2 meV per Mn below parallel spins. Relaxing this order promised next to no gain, so its structure is the one to which the parallel start relaxed."]}}